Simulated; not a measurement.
{"material": "amorphous Hf₅₁Si₄₉ oxynitride with 20% N", "family": "amorphous high-κ oxides", "design": {"base": "Hf", "second": "Si", "second_percent": 49, "third": null, "third_percent": 0, "fourth": null, "fourth_percent": 0, "nitrogen": 20}, "nominal_atomic_percent": {"Hf": 18.1, "N": 12.9, "O": 51.61, "Si": 17.39}, "method": "The learned potential PET-MAD-S 1.6 cooled 6 melts of about 100 atoms (starting temperature 4100 to 4400 K) at 90 to 98 K/ps, with its pressure corrected to DFT's, to 45% of their starting temperature, and then to 300 K in a few ps. r²SCAN+rVV10 then relaxed each glass's atoms and volume at 0 K. Springs kept the hot anions from pairing. So fast a quench leaves more disorder than a real glass has, and the composition may really crystallise or unmix. VASP then calculated the cells in r²SCAN+rVV10 at one k-point, without spin. A cell counts as relaxed if no force is over 0.15 eV/Å. A learned potential proposes how the ions follow a strain or a field, and directions in which it slides are pinned. That can leave one cell's modulus a fifth too high. The moduli are Voigt's averages, an upper bound. Neighbours are counted within 1.32 times the cation's usual distance to its three nearest anions, and their means are over the cations. The mean bond length averages each kind of bond's median. The formation energy is from the elements' crystals and molecules, whose runs had their own cutoff and k-meshes, with no correction. The electrons' responses are plain r²SCAN's. The spectrum is of independent electrons on a finer mesh, with the empty bands raised by HSE06's shift. Tauc's line is fitted where α is 30,000 to 200,000 per cm, and no gap is given where it ends well below the cells' lowest transitions. The index is at 633 nm, from ε∞ in a finite field, with that spectrum's dispersion.", "check_against_measurements": {"summary": "Against measurements on dense films and bulk glasses of oxides and oxynitrides, this method's mean error, and its root-mean-square error in a change, were: density 1% low and 5% (45 cases); Young's modulus 18% low and 21% (29 cases); index 1% high and 3% (34 cases); dielectric constant κ 3% low and 37% (76 cases); Tauc gap 13% low and 23% (31 cases, and 1 with no value). Over amorphous materials of all sorts, they were 1% high and 2% for 50 bond lengths, and 1% high and 13% for 53 coordination numbers. No formation energy or thermal conductivity was compared.", "properties": {"density": {"bar": "met", "least_change_taken_as_resolved": "12%"}, "Young's modulus": {"bar": "missed, with an error in a change of 21% (23% among films), against a bar of 11% and 64% for predicting no change", "least_change_taken_as_resolved": "26%"}, "refractive index": {"bar": "missed, with an error in a change of 4.1% among films, against a bar of 3.5% and 19% for predicting no change", "least_change_taken_as_resolved": "7%"}, "dielectric constant κ": {"bar": "missed, with an error in a change of 37% (45% among films), against a bar of 15% and 90% for predicting no change", "least_change_taken_as_resolved": "57%"}, "Tauc gap": {"bar": "missed, with an error in a change of 23%, against a bar of 9% and 39% for predicting no change", "least_change_taken_as_resolved": "26%"}, "mean bond length": {"bar": "missed, with an error in a change of 2.7% among films, against a bar of 2% and 22% for predicting no change", "least_change_taken_as_resolved": "4%"}, "mean coordination number": {"bar": "missed, with an error in a change of 13% (15% among films), against a bar of 10% and 69% for predicting no change", "least_change_taken_as_resolved": "17%"}}}, "density_g_per_cm3": {"mean": 6.136, "standard_error": 0.108, "cells": 6}, "youngs_modulus_gpa": {"mean": 123.854, "standard_error": 6.003, "cells": 6}, "refractive_index": {"mean": 1.934, "standard_error": 0.021, "cells": 4}, "static_dielectric_constant": {"mean": 11.813, "standard_error": 0.542, "cells": 4}, "tauc_gap_ev": {"mean": 4.498, "standard_error": 0.149, "cells": 4}, "mean_coordination": {"mean": 5.047, "standard_error": 0.055, "cells": 6}, "mean_bond_length_angstrom": {"mean": 1.94, "standard_error": 0.008, "cells": 6}, "formation_energy_ev_per_atom": {"mean": -2.894, "standard_error": 0.008, "cells": 6}, "reuss_lower_bound_on_youngs_modulus_gpa": 114.112, "neighbours": {"Hf": {"N": {"number": 1.303, "median_distance_angstrom": 2.158}, "O": {"number": 4.734, "median_distance_angstrom": 2.11}}, "N": {"Hf": {"number": 1.821, "median_distance_angstrom": 2.158}, "Si": {"number": 1.551, "median_distance_angstrom": 1.709}}, "O": {"Hf": {"number": 1.659, "median_distance_angstrom": 2.11}, "Si": {"number": 0.968, "median_distance_angstrom": 1.638}}, "Si": {"N": {"number": 1.152, "median_distance_angstrom": 1.709}, "O": {"number": 2.867, "median_distance_angstrom": 1.638}}}, "spectrum": {"note": "Near and below the gap it includes the defect states that so fast a quench leaves.", "photon_energy_ev": [3.5, 4.0, 4.5, 5.0, 5.5, 6.0, 6.5, 7.0, 7.5], "epsilon_2": [0.0, 0.0, 0.026, 0.221, 0.606, 1.174, 1.818, 2.348, 2.918]}, "notes_on_the_results": {"remarks": ["HSE06's highest filled and lowest empty levels at Γ, which may be a defect's, lie 4.33, 4.48, 4.27, 4.59 eV apart in the cells. It puts the six levels on each side of the gap 0.98 eV further apart, on average, than r²SCAN does.", "Tauc's line is fitted to the cells' mean r²SCAN spectrum of independent electrons, raised by that much, where α is 30,000 to 200,000 cm⁻¹. α first reaches 10,000 cm⁻¹ at 4.65 eV and 100,000 cm⁻¹ at 5.75 eV.", "The cells' own indices are 1.927, 1.961, 1.878, 1.969, and those cells' mean density is 6.194 g/cm³."]}, "run_times": ["melt and quench on the learned potential PET-MAD-S 1.6 (with VASP's single points, to correct its pressure), 6 runs (96 to 104 atoms): 5,054 to 6,719 s each on 4 vCPUs (AMD EPYC).", "r²SCAN+rVV10 relaxation in VASP, 6 runs (96 to 104 atoms): 227 to 620 s each on 16 vCPUs (AMD EPYC, Intel Xeon).", "r²SCAN response to a field in VASP, 4 runs (96 to 104 atoms): 728 to 1,705 s each on 16 vCPUs (AMD EPYC, Intel Xeon).", "r²SCAN+rVV10 force constants in VASP, 4 runs (96 to 104 atoms): 574 to 851 s each on 16 vCPUs (AMD EPYC).", "r²SCAN+rVV10 elastic constants in VASP, 6 runs (96 to 104 atoms): 923 to 1,306 s each on 16 vCPUs (AMD EPYC).", "HSE06 levels in VASP, 4 runs (96 to 104 atoms): 123 to 216 s each on 16 vCPUs (AMD EPYC, Intel Xeon).", "r²SCAN optical spectrum in VASP, 4 runs (96 to 104 atoms): 637 to 769 s each on 16 vCPUs (AMD EPYC)."]}